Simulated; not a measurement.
{"formula": "AgSn2TeS3", "space_group": "R-3m", "property": "Seebeck coefficient against doping and temperature", "of": {"carriers": "holes"}, "method": {"name": "Boltzmann equation at a constant relaxation time, on HSE06's bands with spin–orbit coupling, as our own script fitted them to its levels and r²SCAN's", "program": "The DFT code and BoltzTraP2 26.3.1", "known_error": "In our tests on five undoped semimetals at 300 K, it had the wrong sign in two, and missed the measured coefficients by 8 to 79 μV/K, while it gave another, Fe₂VAl, a false gap of about 1 eV. In later tests with the DFT code on ScAs and WSi₂, whose bands overlap by over 1 eV, it had the right signs, and missed their small coefficients by up to 7 μV/K. In our tests on 16 doped crystals with gaps under 1 eV in r²SCAN, it missed 66 measured coefficients by 20 μV/K in the median, and nine in ten by under 70."}, "notes": ["BoltzTraP2 interpolated the bands from 223 k-points that symmetry leaves distinct, and misses further points near the edges by about 2 meV.", "The undoped values hang on the gap, and the coefficient above all on the assumption that electrons and holes have the same relaxation time. At 300 K they hold only for a perfect crystal, since a real one's defects can outnumber so few carriers. At 300 K the coefficient can be tens of μV/K off, since the sums count no state over 18 kT from the Fermi level.", "Each mass is that of one parabolic band with as many holes and the same conductivity or Seebeck coefficient. Those are of the holes alone, and count the undoped crystal's own among them.", "The values without an axis are for grains of all orientations side by side.", "While one sign of carrier conducts, the coefficient depends on how the relaxation time changes with energy, and not on its length. The second set of values has scattering in proportion to the density of states, which in doped crystals missed measurements by more, nearly always falling short, and sometimes had the wrong sign.", "The highest power factor is sought among the dopings of 10¹⁷ to 10²¹ per cm³ that give the coefficient the carriers' own sign, and leave the Fermi level within 0.5 eV of the gap.", "Doping only moves the Fermi level in the static crystal's bands, which is crude at 10²¹ per cm³. Phonon drag and polarons are left out, and whether the crystal can be so doped or so heated isn't calculated.", "The remaining notes are on the crystal's structure and ground state.", "r²SCAN+rVV10 puts Cu's and Ag's filled d levels too high, so such a compound's gap is typically 0.6 to 1.1 eV too narrow, and can close."], "caution": "Some of these results are doubtful; see the notes after them.", "structure": {"cell": {"a": 7.841, "c": 20.267}, "sites": [["Ag", "6c", 0, 0, 0.4261], ["Sn", "3a", 0, 0, 0], ["Sn", "9d", 0.5, 0, 0.5], ["Te", "6c", 0, 0, 0.2597], ["S", "18h", 0.153, 0.847, 0.0982]], "relaxed_in": "r²SCAN+rVV10", "starting_structure": "a calculated one from the Alexandria database"}, "values": {"net_doping_per_cm3": [1e+18, 1e+19, 1e+20, 1e+21], "seebeck_coefficient_microvolt_per_K": {"300 K": [603, 405, 209, 53], "600 K": [156, 452, 275, 90], "900 K": [-79, 86, 292, 111]}, "seebeck_coefficient_with_scattering_by_density_of_states_microvolt_per_K": {"300 K": [581, 383, 186, 46], "600 K": [-304, 302, 255, 90], "900 K": [-222, -160, 238, 118]}, "seebeck_coefficient_by_axis_microvolt_per_K": {"a": {"300 K": [639, 441, 247, 85], "600 K": [-244, 444, 321, 126], "900 K": [-296, -174, 300, 144]}, "c": {"300 K": [598, 400, 203, 43], "600 K": [395, 454, 265, 77], "900 K": [154, 272, 289, 97]}}, "conductivity_over_relaxation_time_1e18_per_ohm_m_s": {"300 K": [0.036, 0.36, 3.5, 26], "600 K": [0.079, 0.31, 2.9, 24], "900 K": [0.7, 0.7, 2.6, 22]}, "conductivity_over_relaxation_time_by_axis_1e18_per_ohm_m_s": {"a": {"300 K": [0.007, 0.07, 0.72, 9.2], "600 K": [0.044, 0.088, 0.84, 9.5], "900 K": [0.54, 0.44, 0.95, 9.5]}, "c": {"300 K": [0.095, 0.95, 9.1, 60], "600 K": [0.15, 0.75, 7.2, 53], "900 K": [1.0, 1.2, 6.0, 47]}}, "undoped_seebeck_coefficient_microvolt_per_K": {"300 K": -191, "600 K": -95, "900 K": -97}, "undoped_seebeck_coefficient_with_scattering_by_density_of_states_microvolt_per_K": {"300 K": -753, "600 K": -350, "900 K": -226}, "undoped_seebeck_coefficient_by_axis_microvolt_per_K": {"a": {"300 K": -754, "600 K": -412, "900 K": -305}, "c": {"300 K": 339, "600 K": 213, "900 K": 137}}, "undoped_conductivity_over_relaxation_time_1e18_per_ohm_m_s": {"300 K": 0.00021, "600 K": 0.078, "900 K": 0.7}, "undoped_conductivity_over_relaxation_time_by_axis_1e18_per_ohm_m_s": {"a": {"300 K": 0.00015, "600 K": 0.058, "900 K": 0.56}, "c": {"300 K": 0.00032, "600 K": 0.12, "900 K": 0.99}}, "undoped_carriers_of_each_sign_per_cm3": {"300 K": 2100000000000000.0, "600 K": 1e+18, "900 K": 1e+19}, "fermi_level_below_the_valence_band_top_eV": {"300 K": [-0.13, -0.07, 0.0, 0.13], "600 K": [-0.28, -0.18, -0.06, 0.12], "900 K": [-0.31, -0.28, -0.13, 0.1]}, "conductivity_mass_in_electron_masses": {"300 K": [0.78, 0.78, 0.8, 1.1], "600 K": [0.93, 0.94, 0.96, 1.2], "900 K": [1.1, 1.1, 1.1, 1.3]}, "seebeck_mass_in_electron_masses": {"300 K": [2.3, 2.3, 2.2, 1.8], "600 K": [2.0, 2.0, 1.9, 1.6], "900 K": [1.7, 1.7, 1.7, 1.4]}, "highest_power_factor_over_relaxation_time_1e10_W_per_m_K2_s": {"300 K": 16, "600 K": 29, "900 K": 35}, "doping_at_that_power_factor_per_cm3": {"300 K": 2e+20, "600 K": 3e+20, "900 K": 4e+20}, "seebeck_coefficient_at_that_power_factor_microvolt_per_K": {"300 K": 168, "600 K": 176, "900 K": 182}, "gap_of_these_bands_eV": 0.49}, "ground_state": {"method": "r²SCAN+rVV10", "program": "dft", "energy_above_hull_meV_per_atom": 60, "magnetic_order": "none"}, "notes_on_the_results": {"notes": ["The bands are r²SCAN's, corrected by a fit to HSE06's own levels at 34 k-points. Near the edges the fit misses a point that is left out of it by about 3 meV, on average.", "The bands have a gap of 0.49 eV, against a gap of 0.15 eV in r²SCAN with spin–orbit coupling.", "Within 0.3 eV of their top, the valence bands have maxima at a point near k = (0.12, 0.12, 1.5) (one valley). Here k is in the reciprocal axes of the conventional cell. Valleys with a barrier of under 15 meV between them count as one.", "The undoped crystal's own electrons and holes change the coefficient by 10 μV/K or more up to 10¹⁹ per cm³ at 600 K and up to 10²⁰ at 900 K, and the second set's often at heavier doping and lower temperature too. Those values, of which some even have their sign reversed, hang on the gap, and on giving electrons and holes the same relaxation time."]}, "run_times": {"this_property": ["r²SCAN single point, 2 runs (14 atoms): 8 s (3×3×3 k-mesh) and 12 s (5×5×5 k-mesh) on 4 vCPUs (AMD EPYC).", "r²SCAN single point with band energies (14 atoms, 4×4×4 k-mesh, bands at 61 k-points): 12 s on 16 vCPUs (AMD EPYC).", "r²SCAN single point with band energies, 3 runs (14 atoms, 4×4×4 k-mesh): from 14 s (bands at 15 k-points) to 17 s (bands at 19 k-points) on 4 vCPUs (AMD EPYC), summing to 46 s.", "r²SCAN+SOC single point with band energies, 8 runs (14 atoms, 4×4×4 k-mesh): from 11 s (bands at 6 k-points) to 54 s (bands at 54 k-points) on 16 vCPUs (Intel Xeon), summing to 4.4 min.", "Gaussian-process model of a hybrid's correction to the bands, 3 runs: 1 to 2 s each on 4 vCPUs (Intel Xeon), summing to 4 s.", "HSE06+SOC single point with band energies, 3 runs (14 atoms, 16 k-points, light settings): from 1.9 min to 2.5 min (both of those: bands at 9 k-points) on 32 vCPUs (Intel Xeon), summing to 6.5 min.", "BoltzTraP2, band interpolation and Boltzmann transport (14 atoms, 6 bands, 223 irreducible k-points): 8 s on 4 vCPUs (Intel Xeon).", "BoltzTraP2, band interpolation and search for valleys (14 atoms, 6 bands, 223 irreducible k-points): 6 s on 4 vCPUs (Intel Xeon).", "Together these used 4.8 vCPU-hours."]}}